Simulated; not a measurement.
{"formula": "KTl2ReBr8", "space_group": "P2/m", "property": "band gap", "method": {"name": "HSE06, without phonons or spin–orbit coupling", "program": "dft", "known_error": "In our tests HSE06 and r²SCAN disagreed on which magnets are half-metals, as on Co₂MnSi and Co₂FeSi, and we have no test of one spin's gap against measurement."}, "notes": ["HSE06 exaggerates a metal's splitting of the spins, and can make a half-metal of one that really has no such gap, or no moments.", "The calculation keeps the crystal's symmetry, so it could miss a gap that needs orbitals or charges to order, or atoms to pair.", "Spin–orbit coupling, which is left out, can open a gap in a partly filled 4d or 5d shell.", "The remaining notes are on the crystal's structure and ground state.", "Without a U, r²SCAN+rVV10 can turn an insulating oxide or halide with moments into a metal.", "The magnetic orders were compared without spin–orbit coupling, which is strong on Re, and can change which is lowest.", "r²SCAN+rVV10 can give a metal moments that are too large, or that the real one lacks, and can choose the wrong order."], "caution": "The crystal's structure or ground state is in some doubt; see the notes after the results.", "values": {"band_gap_eV": 0.0, "gap_of_one_spin_eV": 1.65}, "structure": {"cell": {"a": 6.189, "b": 9.207, "c": 7.522, "beta": 112.7}, "sites": [["K", "1a", 0, 0, 0], ["Tl", "2k", 0, 0.2424, 0.5], ["Re", "1b", 0, 0.5, 0], ["Br", "2m", 0.3097, 0, 0.7248], ["Br", "2n", 0.2393, 0.5, 0.8022], ["Br", "4o", 0.2587, 0.3076, 0.2151]], "relaxed_in": "r²SCAN+rVV10", "starting_structure": "a calculated one from the Alexandria database"}, "ground_state": {"method": "r²SCAN+rVV10", "program": "dft", "energy_above_hull_meV_per_atom": 89, "band_gap_eV": 0.0, "band_gap_with_spin_orbit_eV": 0.0, "magnetic_order": "ferromagnetic"}, "notes_on_the_results": {"notes": ["It is a half-metal in HSE06: the minority spin has a gap of 1.65 eV, with the Fermi level about 0.2 eV above the gap's lower edge.", "In r²SCAN+rVV10 it is a half-metal too.", "The remaining notes are on the crystal's structure and ground state.", "The crystal's strongest bonds, judged by their lengths, formed layers before its relaxation, and now form a three-dimensional network.", "The ground state's Fermi level lies about 0.4 eV below a gap of about 0.3 eV, with 1 hole between them for every 12 atoms."]}, "run_times": {"this_property": ["HSE06 single point with band energies, 2 runs (12 atoms, 40 k-points, bands at 13 k-points, spin-polarised): 53 s to 1.8 min each on 32 vCPUs (Intel Xeon).", "PBEsol+U single point, 6 runs (12 atoms, 8 k-points, spin-polarised): 9 to 12 s each on 4 vCPUs (Intel Xeon), summing to 64 s.", "PBEsol+U search for the lowest filling of the orbitals (12 atoms, 8 k-points, spin-polarised, light settings): 11 s on 4 vCPUs (Intel Xeon).", "Together these used 91 vCPU-minutes."]}}